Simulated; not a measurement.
{"formula": "BaZnSi", "space_group": "P6_3/mmc", "property": "Seebeck coefficient against doping and temperature", "of": {"carriers": "holes"}, "method": {"name": "Boltzmann equation at a constant relaxation time, on HSE06's bands with spin–orbit coupling, as our own script fitted them to its levels and r²SCAN's", "program": "The DFT code and BoltzTraP2 26.3.1", "known_error": "In our tests on five undoped semimetals at 300 K, it had the wrong sign in two, and missed the measured coefficients by 8 to 79 μV/K, while it gave another, Fe₂VAl, a false gap of about 1 eV. In later tests with the DFT code on ScAs and WSi₂, whose bands overlap by over 1 eV, it had the right signs, and missed their small coefficients by up to 7 μV/K. Our only test on a doped crystal whose bands overlap by over 0.1 eV in r²SCAN was Cu₃SbSe₄, which is really a semiconductor, and there it missed measured coefficients by up to 370 μV/K. Our checks add no k-points between the lines that a note describes, so a value can occasionally be off by several times what they show, above all where many bands cross near an edge, as in a supercell."}, "notes": ["Each mass is that of one parabolic band with as many holes and the same conductivity or Seebeck coefficient. Those are of the holes alone, and count the undoped crystal's own among them.", "The values without an axis are for grains of all orientations side by side.", "While one sign of carrier conducts, the coefficient depends on how the relaxation time changes with energy, and not on its length. The second set of values has scattering in proportion to the density of states, which in doped crystals missed measurements by more, nearly always falling short, and sometimes had the wrong sign. Among undoped semimetals it had the measured sign in CoSi, NbP, NbAs, TaAs and ScAs, but on r²SCAN's bands not in Fe₂VAl.", "Doping only moves the Fermi level in the static crystal's bands, which is crude at 10²¹ per cm³. Phonon drag and polarons are left out, and whether the crystal can be so doped or so heated isn't calculated."], "caution": "Some of these results are doubtful; see the notes after them.", "structure": {"cell": {"a": 4.351, "c": 9.844}, "sites": [["Ba", "2a", 0, 0, 0], ["Zn", "2c", "1/3", "2/3", 0.25], ["Si", "2d", "1/3", "2/3", 0.75]], "relaxed_in": "r²SCAN", "starting_structure": "a measured one from the Crystallography Open Database"}, "values": {"net_doping_per_cm3": [1e+18, 1e+19, 1e+20, 1e+21], "seebeck_coefficient_microvolt_per_K": {"300 K": [1, 1, 1, 2], "600 K": [0, 0, 1, 13], "900 K": [0, 0, 2, 24]}, "seebeck_coefficient_with_scattering_by_density_of_states_microvolt_per_K": {"300 K": [10, 9, 9, -17], "600 K": [12, 12, 10, -14], "900 K": [13, 12, 10, -7]}, "seebeck_coefficient_by_axis_microvolt_per_K": {"a": {"300 K": [5, 5, 5, 5], "600 K": [7, 7, 8, 17], "900 K": [10, 10, 12, 31]}, "c": {"300 K": [-27, -27, -28, -35], "600 K": [-51, -51, -53, -65], "900 K": [-70, -71, -73, -81]}}, "conductivity_over_relaxation_time_1e18_per_ohm_m_s": {"300 K": [71, 71, 71, 74], "600 K": [72, 72, 72, 76], "900 K": [74, 74, 74, 79]}, "conductivity_over_relaxation_time_by_axis_1e18_per_ohm_m_s": {"a": {"300 K": [92, 92, 94, 100], "600 K": [94, 94, 95, 110], "900 K": [96, 96, 97, 110]}, "c": {"300 K": [28, 28, 26, 11], "600 K": [28, 28, 26, 13], "900 K": [28, 28, 27, 14]}}, "undoped_seebeck_coefficient_microvolt_per_K": {"300 K": 1, "600 K": 0, "900 K": 0}, "undoped_seebeck_coefficient_with_scattering_by_density_of_states_microvolt_per_K": {"300 K": 10, "600 K": 12, "900 K": 13}, "undoped_seebeck_coefficient_by_axis_microvolt_per_K": {"a": {"300 K": 5, "600 K": 7, "900 K": 10}, "c": {"300 K": -27, "600 K": -51, "900 K": -70}}, "undoped_conductivity_over_relaxation_time_1e18_per_ohm_m_s": {"300 K": 71, "600 K": 72, "900 K": 74}, "undoped_conductivity_over_relaxation_time_by_axis_1e18_per_ohm_m_s": {"a": {"300 K": 92, "600 K": 94, "900 K": 96}, "c": {"300 K": 28, "600 K": 28, "900 K": 28}}, "undoped_carriers_of_each_sign_per_cm3": {"300 K": 4.3e+20, "600 K": 4.6e+20, "900 K": 5.2e+20}, "fermi_level_below_the_valence_band_top_eV": {"300 K": [0.43, 0.43, 0.45, 0.64], "600 K": [0.44, 0.44, 0.46, 0.63], "900 K": [0.44, 0.44, 0.46, 0.62]}, "conductivity_mass_in_electron_masses": {"300 K": [0.3, 0.3, 0.31, 0.44], "600 K": [0.32, 0.32, 0.33, 0.45], "900 K": [0.35, 0.35, 0.36, 0.47]}, "seebeck_mass_in_electron_masses": {"300 K": [0.53, 0.53, 0.53, 0.43], "600 K": [0.51, 0.51, 0.51, 0.57], "900 K": [0.53, 0.53, 0.54, 0.68]}, "highest_power_factor_over_relaxation_time_1e10_W_per_m_K2_s": {"300 K": null, "600 K": 1.2, "900 K": 4.5}, "doping_at_that_power_factor_per_cm3": {"300 K": null, "600 K": 1e+21, "900 K": 1e+21}, "seebeck_coefficient_at_that_power_factor_microvolt_per_K": {"300 K": null, "600 K": 13, "900 K": 24}, "overlap_of_these_bands_eV": 0.71}, "ground_state": {"method": "r²SCAN", "program": "dft", "energy_above_hull_meV_per_atom": 0, "magnetic_order": "none"}, "notes_on_the_results": {"notes": ["The bands are r²SCAN's, corrected by a fit to HSE06's own levels at 67 k-points. Near the edges the fit misses a point that is left out of it by about 18 meV, on average.", "The bands have an overlap of 0.71 eV, against an overlap of 0.78 eV in r²SCAN with spin–orbit coupling. A narrow gap or an overlap can change much with the method, and these results with it.", "Within 0.3 eV of their top, the valence bands have maxima at a point near k = (0, 0, 0.08) (2 valleys). Here k is in the reciprocal axes of the conventional cell. Valleys with a barrier of under 15 meV between them count as one. Where two bands cross, the interpolation can make the crossing look like a valley.", "The sums count the calculated bands' states within 1.2 eV of the band edges, with BoltzTraP2's limit on the Fermi function's argument (fd._FD_XMAX) set to 60. For the second set, our script finds the mean squared velocity at each energy in bins of 0.005 meV, on up to eight randomly shifted k-meshes.", "BoltzTraP2 interpolated the bands from 1,565 k-points that symmetry leaves distinct, and misses further points in and around the overlap by about 2 meV. The crystal's lattice planes lie up to 9.8 Å apart, so each k-point near a band edge was put on a line of 16 across the zone, at right angles to those planes. As a check, the sums were repeated with lines of half as many, and with a Fourier series that is smoother from one line to the next, and on a coarser mesh of the interpolated bands, each time with other random shifts. That changes the given tables of Seebeck coefficients and conductivities by 4% or less, with a coefficient's size taken as at least 86 μV/K and at most 500. Any that it changes by over 5%, or doesn't give, is null, as is an axis's coefficient wherever its conductivity is. So is any mass or power factor that rests on one, or itself changes by over 10%, or whose best doping isn't settled.", "If the real crystal has a gap, even HSE06 may leave it too narrow or closed, since the structure was relaxed without one, which can move the bonds that set it.", "The undoped crystal's own electrons and holes change the coefficient by 10 μV/K or more up to 10²¹ per cm³ at 300 K, up to 10²¹ at 600 K and up to 10²¹ at 900 K, and the second set's often at heavier doping and lower temperature too. Those values hang on the overlap, and on giving electrons and holes the same relaxation time.", "The undoped values hang on the overlap, and the coefficient above all on the assumption that electrons and holes have the same relaxation time.", "The highest power factor is sought among the dopings of 10¹⁷ to 10²¹ per cm³ that give the coefficient the carriers' own sign, and leave the Fermi level within 0.5 eV of the overlap. At 600 and 900 K it is still rising at one of those limits. At 600 and 900 K its coefficient is under 100 μV/K in size, so the carriers' own conduction of heat would leave a poor thermoelectric."]}, "run_times": {"this_property": ["r²SCAN+SOC single point with band energies, 14 runs (6 atoms, 500 k-points): from 9 s (bands at 10 k-points) to 65 s (bands at 228 k-points) on 16 vCPUs, summing to 5.7 min.", "Gaussian-process model of a hybrid's correction to the bands, 5 runs: 2 s each on 4 vCPUs (AMD EPYC), summing to 10 s.", "HSE06+SOC single point with band energies, 4 runs (6 atoms, 75 k-points, light settings): from 4.7 min (bands at 13 k-points) to 6.9 min (bands at 18 k-points) on 16 vCPUs (AMD EPYC), summing to 22 min.", "BoltzTraP2, band interpolation and Boltzmann transport, 4 runs (6 atoms, 8 bands): from 37 s to 2.0 min (both of those: 1,565 irreducible k-points) on 4 vCPUs (AMD EPYC), summing to 5.3 min.", "BoltzTraP2, band interpolation and search for valleys (6 atoms, 8 bands, 659 irreducible k-points): 36 s on 4 vCPUs (AMD EPYC).", "Together these used 7.7 vCPU-hours."]}}